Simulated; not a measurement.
{"formula": "CeVO4", "space_group": "I4_1/amd", "property": "the elastic constants, and the bulk, shear and Young's moduli", "method": {"name": "small strains, starting from the crystal as relaxed in rev-vdW-DF2", "program": "VASP 6.6.1", "run_in": "rev-vdW-DF2", "as_run": ["VASP strained the relaxed crystal, in rev-vdW-DF2."], "in_general": "The cell is strained slightly along each independent direction, its atoms are relaxed, and the elastic constants are read from the stresses, in the ground state's own method and magnetic order. The moduli are Hill's means for a dense polycrystal at 0 K. They say how a perfect crystal gives at first, and nothing of when it yields or breaks. Our DFT code, VASP or ABINIT gives the forces and stresses, and our own scripts fit the constants to them. Outside our DFT code they also relax the atoms, and they correct VASP's stress for its cutoff.", "caveats": ["The ground state's runs didn't search the filling of the open d or f shell, so a state of lower energy, perhaps with a gap, may have been missed."]}, "notes": ["VASP strained the relaxed crystal, in rev-vdW-DF2."], "caution": "Some of these results are doubtful; see the notes after them.", "structure": {"origin_choice": 2, "cell": {"a": 7.317, "c": 6.458}, "sites": [["Ce", "4a", 0, 0.75, 0.125], ["V", "4b", 0, 0.25, 0.375], ["O", "16h", 0, 0.0679, 0.2038]], "relaxed_in": "rev-vdW-DF2", "starting_structure": "a measured one from the Crystallography Open Database"}, "values": {"bulk_modulus_in_GPa": 114, "shear_modulus_in_GPa": 41, "Young's_modulus_in_GPa": 111}, "notes_on_the_results": {"notes": ["Elastic constants in GPa (atoms relaxed under strains of about 2%, x along a and y in the plane of a and b): C₁₁ = 207, C₁₂ = 32.2, C₁₃ = 73.1, C₃₃ = 283, C₄₄ = 39.4, C₆₆ = 10.9.", "A polycrystal, by Hill's mean: bulk modulus 114 GPa, shear modulus 41.3 GPa, Young's modulus 111 GPa, Poisson's ratio 0.34. The crystal is so anisotropic that the mean is only a rough guide, since Reuss's and Voigt's bounds put the shear modulus between 30.1 and 52.5 GPa."]}, "run_times": {"this_calculation": ["The learned potential PET-OMat, finite-difference Hessian to precondition DFT's relaxation, 5 runs (12 atoms): 9 s each on 4 vCPUs (Intel Xeon), summing to 45 s.", "VASP, rev-vdW-DF2 relaxation in a fixed cell for the elastic constants, 5 runs (12 atoms, 10×10×10 k-mesh, spin-polarised): from 18 min (2 steps) to 3.5 h (4 steps) on 16 vCPUs, summing to 7.0 h.", "Together these used 112 vCPU-hours."]}}